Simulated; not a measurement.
{"formula": "Yb2Ni12P7", "space_group": "P-6", "property": "relaxed structure and ground state", "method": {"name": "LDA", "program": "dft", "in_general": "The crystal is relaxed with density functional theory in a plane-wave PAW code, using LDA, the local density approximation, with spin. DFT starts from a learned potential's guess (PET-MAD or PET-OMat) where that lies near the starting structure, and from the starting structure too where the guess goes far. A few collinear magnetic orders are tried wherever a moment survives, and the relaxation keeps the starting symmetry unless such an order lowers it. All this is at 0 K, for perfectly ordered crystals, without zero-point energy, spin–orbit coupling, a Hubbard U or long-range dispersion forces.", "caveats": ["Its PAW files were made for PBE, and in tests two programs' LDA formation energies typically differed by 0.01 eV per atom, and by 0.02 in oxides."]}, "notes": ["Yb's 4f electrons are in the valence. Functionals often place such levels poorly, and we haven't tested LDA on them."], "values": {"volume_Å3_per_atom": 11.55, "density_g_per_cm3": 8.68, "formation_energy_eV_per_atom": -0.863, "band_gap_eV": 0.0, "magnetic_order": "none"}, "structure": {"cell": {"a": 8.86, "c": 3.567}, "sites": [["Yb", "1a", 0, 0, 0], ["Yb", "1d", "1/3", "2/3", 0.5], ["Ni", "3j", 0.0995, 0.3912, 0], ["Ni", "3j", 0.3918, 0.2125, 0], ["Ni", "3k", 0.048, 0.7629, 0.5], ["Ni", "3k", 0.5436, 0.1176, 0.5], ["P", "1e", "2/3", "1/3", 0], ["P", "3j", 0.0765, 0.6265, 0], ["P", "3k", 0.2586, 0.039, 0.5]], "relaxed_in": "LDA", "starting_structure": "a calculated one from the Materials Project", "before_relaxation": {"space_group": "P-6", "cell": {"a": 9.016, "c": 3.658}, "sites": [["Yb", "1a", 0, 0, 0], ["Yb", "1d", "1/3", "2/3", 0.5], ["Ni", "3j", 0.1019, 0.394, 0], ["Ni", "3j", 0.3903, 0.2104, 0], ["Ni", "3k", 0.0469, 0.764, 0.5], ["Ni", "3k", 0.5464, 0.1195, 0.5], ["P", "1e", "2/3", "1/3", 0], ["P", "3j", 0.0746, 0.6274, 0], ["P", "3k", 0.2617, 0.0375, 0.5]]}}, "notes_on_the_results": {"notes": ["Relaxed Yb₂Ni₁₂P₇: space group P-6, 21 atoms in the primitive cell, 11.55 Å³ per atom, 8.68 g/cm³", "Neighbours: Yb1 has 6 P at 2.79 Å, 12 Ni (6 at 2.94, 3 at 3.01 and 3 at 3.12 Å) and 2 Yb at 3.57 Å [YbP₆ trigonal prism; 3 more P at 3.70 Å]. Yb2 has 6 P at 2.77 Å, 9 Ni (6 at 2.89 and 3 at 3.05 Å) and 2 Yb at 3.57 Å [YbP₆ trigonal prism; 3 more P at 3.67 Å]. Ni1 and Ni3 have 4 P at 2.19 to 2.28 Å, 5 Ni at 2.44 to 2.75 Å and 3 Yb at 2.89 to 3.12 Å [NiP₄ tetrahedron, angles 104 to 113°]. Ni2 has 4 P (1 at 2.11, 1 at 2.19 and 2 at 2.26 Å), 7 Ni at 2.44 to 2.64 Å and 1 Yb at 3.01 Å [NiP₄ tetrahedron, angles 98 to 115°]. Ni4 has 5 P (1 at 2.26, 2 at 2.44 and 2 at 2.50 Å) and 9 Ni at 2.59 to 2.88 Å. P1 has 9 Ni (3 at 2.11 and 6 at 2.44 Å) [PNi₉ tricapped trigonal prism]. P2 has 7 Ni at 2.19 to 2.50 Å and 2 Yb at 2.77 Å. P3 has 7 Ni at 2.21 to 2.28 Å and 2 Yb at 2.79 Å.", "Formation energy: −0.863 eV per atom, from fcc Yb (space group Fm-3m), ferromagnetic fcc Ni (space group Fm-3m) and black P (space group Cmce; measured enthalpies usually start from red P or else from white P, which lies higher).", "Magnetism: no moments. No lower state came from starting with parallel or opposed spins.", "Band gap (LDA): none, so it is a metal. The density of states at the Fermi level, averaged over about 0.1 eV, is 0.76 per eV per atom."]}, "run_times": {"this_calculation": ["LDA single point, 12 runs (21 atoms): from 50 s (160 k-points, light settings) to 10 min (160 k-points, spin-polarised, light settings) on 4 vCPUs, summing to 77 min.", "LDA single point, 3 runs: from 21 s (21 atoms, 504 k-points) to 21 min (42 atoms, 80 k-points, spin-polarised, light settings) on 16 vCPUs, summing to 25 min.", "LDA relaxation (21 atoms, 275 k-points, 6 steps): 63 s on 16 vCPUs (AMD EPYC).", "LDA single point with band energies (21 atoms, 275 k-points, bands at 132 k-points): 2.4 min on 16 vCPUs (Intel Xeon).", "Together these used 13 vCPU-hours."]}}